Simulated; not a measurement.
{"material": "amorphous HfAl₂O₅", "defect": "In in place of Al", "method": "These results are calculated by density functional theory, in the hybrid HSE06 unless a key names another functional. The film is modelled by 6 periodic cells, with no surface, which were chosen from 8 for a low energy and a wide gap. First the learned potential PET-MAD-S 1.6 quenched them from the melt at about 70 K/ps, with springs to keep hot anions from pairing. r²SCAN then aged each by keeping whichever of over 100 local disturbances lowered it, and r²SCAN+rVV10 relaxed it to zero stress. Plain r²SCAN then relaxed its atoms once more. Each site is a random Al atom of a cell. The film only relaxes about the defect, and isn't melted or annealed with it, so an impurity that was there during growth may be bonded otherwise. Our plane-wave PAW DFT code relaxed each charge at fixed volume and spin, first in r²SCAN (500 eV) from distorted starts and from the neighbouring charges' structures, and then in HSE06 (450 eV) from the best of those, at the k-point (¼, ¼, ¼), with Γ too for the band edges. Spin–orbit coupling and zero-point motion are left out. Charged cells have Kumagai and Oba's correction, and vertical levels that of Gake et al., both in our own code, with the film's dielectric constants from perturbation theory in r²SCAN, at Γ in one to three of its cells.", "known_error": "In our tests, mostly on vacancies, H and main-group guests in oxides and nitrides, a site's thermodynamic level in HSE06 moved by 0.05 eV in VASP at the same structures (root mean square), by 0.2 in a cell four times as large, and by 0.2 with 60% more starts, which moved a mean of six sites by 0.1. Most hardly moved, and a few by 1 eV or more. Those starts moved HSE06's vertical levels by 0.4 eV, and formation energies in both HSE06 and r²SCAN by 0.2, apart from two sites in Si₃N₄. Where we compared them, HSE06's gaps of such cells lay from about 1.5 eV under measured ones (SiO₂ and AlN) to about 1 over (Nb₂O₅), so whether a level near an edge is in a real film's gap isn't settled.", "check_against_measurements": "In HSE06, eleven vertical levels in amorphous oxides were 0.9 eV from measured absorption, photoemission and detrapping energies (root mean square), which misses our bar of 0.6, though an absorption also has the attraction that these leave out. The error in a change was 1.2 eV, against 2.1 for predicting none. HSE06's thermodynamic levels in two silicate glasses failed against redox potentials in melts: under 80% of pairs were in order, and changes were worse than predicting none. A melt compensates each charge and these cells don't, and the errors follow the defect's charge, by about 1 eV for each unit.", "definitions": "A level is the Fermi level at which two relaxed charges are equal in energy, whatever barrier lies between them. A vertical level keeps the atoms of its first charge, and has no attraction between electron and hole. Each method's edges are its own highest filled and lowest empty levels of the same cell with nothing added. They can be tail states, and they and the film's own traps can lie on the miscoordinated atoms that a fast quench leaves. U is the level at which a charge gains an electron less that at which it loses one. It is given only at sites where every carrier is on or beside the defect, and the spin on the In changes in both steps with no bond between anions made or broken, so its mean needn't be the difference of the mean levels. A carrier counts as spread if under about half of it lies in a sphere of 15 atoms' volume. So small a cell can't hold a shallow, hydrogen-like state. A state with no unpaired electron is spin-restricted. Each method has its own state of each charge, which is the lowest that it found, except that one with a spread carrier has to be 0.7 eV lower to count, and one with a carrier trapped elsewhere 0.5 eV. Charges that weren't tried can be lower, as the film itself can trap further carriers. A bond is any contact within 0.45 Å of the covalent radii's sum that no third atom bridges at over 80°. Formation energies have the Fermi level at the method's own valence edge, and exchange atoms with tetragonal In and fcc Al. They leave out what the glass itself gained, where undoing the defect shows a gain. If the In held all the change, its formal valence would be the charge plus 3.", "charges_tried": ["+1", "0", "−1", "−2"], "sites": 6, "levels": [{"charges": "+1/0", "above_valence_edge_in_hse06_ev": {"mean": 0.9, "standard_deviation": 0.18, "sites": 6}, "below_conduction_edge_in_hse06_ev": {"mean": 4.83, "standard_deviation": 0.12, "sites": 6}, "above_valence_edge_by_site_in_hse06_ev": [1.07, 1.15, 0.86, 0.92, 0.79, 0.64], "above_valence_edge_where_all_carriers_are_on_or_beside_the_defect_in_hse06_ev": {"mean": 0.86, "standard_deviation": 0.3, "sites": 2}, "above_valence_edge_in_r2scan_ev": {"mean": 0.2, "standard_deviation": 0.16, "sites": 6}, "notes_on_hse06": ["At 4 of the 6 sites a carrier lies mainly on the film's atoms beyond the defect's first neighbours at charge +1, in a trap that the film has anyway or that the defect made.", "At 2 of the 6 sites the spin changes on the atoms beside the In, and hardly on the In itself."]}, {"charges": "0/−1", "above_valence_edge_in_hse06_ev": {"mean": 5.04, "standard_deviation": 0.48, "sites": 6}, "below_conduction_edge_in_hse06_ev": {"mean": 0.69, "standard_deviation": 0.33, "sites": 6}, "above_valence_edge_by_site_in_hse06_ev": [5.66, 5.04, 5.4, 4.51, 5.13, 4.46], "above_valence_edge_in_r2scan_ev": {"mean": 4.17, "standard_deviation": 0.44, "sites": 6}}, {"charges": "−1/−2", "above_valence_edge_in_hse06_ev": {"mean": 3.99, "standard_deviation": 0.41, "sites": 6}, "below_conduction_edge_in_hse06_ev": {"mean": 1.74, "standard_deviation": 0.29, "sites": 6}, "above_valence_edge_by_site_in_hse06_ev": [4.55, 4.33, 3.86, 4.05, 3.67, 3.46], "above_valence_edge_in_r2scan_ev": {"mean": 3.18, "standard_deviation": 0.38, "sites": 6}}, {"charges": "0/−2", "above_valence_edge_in_hse06_ev": {"mean": 4.51, "standard_deviation": 0.39, "sites": 6}, "below_conduction_edge_in_hse06_ev": {"mean": 1.22, "standard_deviation": 0.23, "sites": 6}, "above_valence_edge_by_site_in_hse06_ev": [5.1, 4.69, 4.63, 4.28, 4.4, 3.96], "above_valence_edge_in_r2scan_ev": {"mean": 3.67, "standard_deviation": 0.37, "sites": 6}}], "vertical_levels": [{"from_charge": "+1", "to_charge": "0", "above_valence_edge_in_hse06_ev": {"mean": 2.47, "standard_deviation": 0.56, "sites": 2}, "below_conduction_edge_in_hse06_ev": {"mean": 3.28, "standard_deviation": 0.23, "sites": 2}, "above_valence_edge_by_site_in_hse06_ev": [2.87, null, null, null, null, 2.07], "notes_on_hse06": ["At 4 of the 6 sites there is no value, as a carrier lay away from the defect, the orbital nearest the gap wasn't the defect's, the changed state wasn't found on it, or a calculation failed. The mean leaves such sites out."]}, {"from_charge": "0", "to_charge": "+1", "above_valence_edge_in_hse06_ev": {"mean": -0.31, "standard_deviation": 0.36, "sites": 2}, "below_conduction_edge_in_hse06_ev": {"mean": 6.05, "standard_deviation": 0.02, "sites": 2}, "above_valence_edge_by_site_in_hse06_ev": [-0.05, null, null, null, null, -0.56], "notes_on_hse06": ["At 2 of the 6 sites it lies within the valence band.", "At 4 of the 6 sites there is no value, as a carrier lay away from the defect, the orbital nearest the gap wasn't the defect's, the changed state wasn't found on it, or a calculation failed. The mean leaves such sites out."]}, {"from_charge": "−1", "to_charge": "0", "above_valence_edge_in_hse06_ev": {"mean": 2.7, "standard_deviation": 0.46, "sites": 6}, "below_conduction_edge_in_hse06_ev": {"mean": 3.03, "standard_deviation": 0.37, "sites": 6}, "above_valence_edge_by_site_in_hse06_ev": [3.15, 3.03, 2.94, 2.82, 2.19, 2.07]}, {"from_charge": "−1", "to_charge": "−2", "above_valence_edge_in_hse06_ev": {"mean": 5.55, "standard_deviation": 0.47, "sites": 6}, "below_conduction_edge_in_hse06_ev": {"mean": 0.18, "standard_deviation": 0.33, "sites": 6}, "above_valence_edge_by_site_in_hse06_ev": [6.2, 5.77, 5.75, 5.48, 5.25, 4.84], "notes_on_hse06": ["At 2 of the 6 sites it lies within the conduction band."]}, {"from_charge": "−2", "to_charge": "−1", "above_valence_edge_in_hse06_ev": {"mean": 2.29, "standard_deviation": 0.39, "sites": 6}, "below_conduction_edge_in_hse06_ev": {"mean": 3.44, "standard_deviation": 0.42, "sites": 6}, "above_valence_edge_by_site_in_hse06_ev": [2.01, 2.95, 2.01, 2.6, 2.17, 2.03]}], "u_by_charge_in_hse06_ev": {"−1": {"mean": -1.05, "standard_deviation": 0.42, "sites": 6}}, "states_in_hse06": [{"charge": "+1", "sites_by_where_its_carriers_lie": {"some trapped elsewhere in the film": 4, "on or beside the defect": 2}, "sites_where_it_is_the_lowest_of_the_charges_tried_somewhere_in_the_gap": 6, "sites_by_unpaired_electrons": {"1": 6}, "sites_by_element_with_most_spin": {"O": 6}, "the_guests_spin_and_bonds_are_of": "the 2 of these sites with no carrier elsewhere", "spin_on_the_added_In_where_the_state_has_unpaired_electrons": {"mean": -0.01, "standard_deviation": 0.0, "sites": 2}, "bonds_of_the_added_In": {"O": {"mean_number": 6.0, "mean_length_angstrom": 2.16}}, "formation_energy_in_r2scan_ev": {"mean": 4.21, "standard_deviation": 0.47, "sites": 6}}, {"charge": "0", "sites_where_it_is_the_lowest_of_the_charges_tried_somewhere_in_the_gap": 6, "sites_by_unpaired_electrons": {"0": 6}, "bonds_of_the_added_In": {"O": {"mean_number": 5.3, "mean_length_angstrom": 2.13}}, "formation_energy_in_r2scan_ev": {"mean": 4.41, "standard_deviation": 0.43, "sites": 6}}, {"charge": "−1", "sites_by_where_its_carriers_lie": {"on or beside the defect": 6}, "sites_where_it_is_the_lowest_of_the_charges_tried_somewhere_in_the_gap": 0, "sites_by_unpaired_electrons": {"1": 6}, "sites_by_element_with_most_spin": {"In": 5, "Hf": 1}, "spin_on_the_added_In_where_the_state_has_unpaired_electrons": {"mean": 0.39, "standard_deviation": 0.09, "sites": 6}, "bonds_of_the_added_In": {"O": {"mean_number": 5.0, "mean_length_angstrom": 2.23}, "Al": {"mean_number": 0.3, "mean_length_angstrom": 2.91}}, "formation_energy_in_r2scan_ev": {"mean": 8.58, "standard_deviation": 0.64, "sites": 6}}, {"charge": "−2", "sites_by_where_its_carriers_lie": {"on or beside the defect": 6}, "sites_where_it_is_the_lowest_of_the_charges_tried_somewhere_in_the_gap": 6, "sites_by_unpaired_electrons": {"0": 6}, "bonds_of_the_added_In": {"O": {"mean_number": 3.7, "mean_length_angstrom": 2.27}, "Al": {"mean_number": 0.5, "mean_length_angstrom": 2.73}, "Hf": {"mean_number": 0.3, "mean_length_angstrom": 3.0}}, "formation_energy_in_r2scan_ev": {"mean": 11.76, "standard_deviation": 0.89, "sites": 6}}], "film": {"cells": 6, "atoms_in_a_cell": {"Al": 28, "Hf": 14, "O": 70}, "atoms_of_all_its_cells_by_number_of_bonds_in_r2scan": {"Al": {"4": 67, "5": 84, "6": 17}, "Hf": {"5": 4, "6": 35, "7": 39, "8": 6}, "O": {"2": 12, "3": 315, "4": 93}}, "density_in_r2scan_rvv10_g_per_cm3": 5.79, "static_dielectric_constant_in_r2scan": 13.41, "electronic_dielectric_constant_in_r2scan": 3.41, "gap_in_hse06_ev": 5.73, "gap_in_r2scan_ev": 4.59, "cells_found_to_trap_one_hole_stably_with_nothing_added_in_hse06": "6 of 6", "level_of_that_hole_above_valence_edge_in_hse06_ev": {"mean": 0.83, "standard_deviation": 0.22, "sites": 6}, "cells_found_to_trap_one_electron_stably_with_nothing_added_in_hse06": "6 of 6", "level_of_that_electron_above_valence_edge_in_hse06_ev": {"mean": 5.22, "standard_deviation": 0.3, "sites": 6}}, "run_times": ["a batch of r²SCAN relaxations in our DFT code, 133 runs (112 atoms): 14 to 1,351 s each on 16 vCPUs (AMD EPYC, Intel Xeon).", "a batch of r²SCAN single points in our DFT code, 6 runs (112 atoms): 10 to 14 s each on 16 vCPUs (AMD EPYC).", "a batch of HSE06 relaxations in our DFT code, 37 runs (112 atoms): 74 to 2,621 s each on 16 vCPUs (AMD EPYC).", "a batch of HSE06 single points in our DFT code, 12 runs (112 atoms): 27 to 670 s each on 16 vCPUs (AMD EPYC)."]}